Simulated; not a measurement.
{"material": "amorphous Hf₅₃Zr₂₆Al₁₃Ba₈ oxynitride with 28% N", "nominal_atomic_percent": {"Al": 4.95, "Ba": 3.05, "Hf": 20.17, "N": 17.34, "O": 44.59, "Zr": 9.9}, "how_its_cells_were_made": "The learned potential PET-MAD-S 1.6 cooled 6 melts of about 99 atoms (starting temperature 4400 to 4500 K) at 97 to 99 K/ps, with its pressure corrected to DFT's, to 45% of their starting temperature, and then to 300 K in a few ps. VASP, in r²SCAN+rVV10 without spin, then relaxed each glass's atoms and volume at 0 K. Springs kept the hot anions from pairing. So fast a quench leaves more disorder than a real glass has, and the composition may really crystallise or unmix.", "cell": "Number 5 of 6. One cell's values scatter about the glass's.", "atoms_in_the_cell": {"Al": 4, "Ba": 3, "Hf": 21, "N": 18, "O": 44, "Zr": 10}, "structure": {"method": "A learned potential's quench, last relaxed in r²SCAN+rVV10 by our DFT code.", "cubic_cell_side_angstrom": 10.981, "positions_angstrom": {"Al": [[2.92, 4.61, 1.04], [3.18, 1.42, 8.01], [2.69, 8.58, 4.93], [3.19, 0.04, 5.4]], "Ba": [[8.85, 1.37, 2.43], [6.37, 9.02, 3.85], [5.52, 4.26, 8.12]], "Hf": [[1.16, 9.71, 8.07], [5.56, 2.48, 4.46], [5.16, 6.62, 0.26], [10.11, 4.46, 7.47], [9.08, 9.99, 7.62], [2.23, 8.02, 10.84], [7.27, 7.49, 8.33], [10.39, 1.31, 10.07], [4.21, 10.37, 10.14], [5.82, 10.41, 6.96], [0.29, 7.14, 6.12], [2.52, 2.92, 3.54], [3.85, 7.79, 7.65], [7.66, 5.36, 5.21], [4.63, 5.73, 3.35], [0.0, 4.45, 0.91], [6.78, 1.05, 9.8], [8.05, 2.09, 6.46], [5.55, 3.21, 0.94], [1.67, 6.62, 2.91], [10.16, 7.42, 10.12]], "N": [[2.06, 0.47, 6.79], [6.84, 3.0, 10.39], [0.65, 8.78, 9.83], [4.27, 9.52, 5.92], [6.82, 3.55, 5.63], [8.63, 0.45, 10.7], [1.64, 4.55, 2.53], [10.57, 8.77, 7.04], [1.24, 3.05, 5.14], [4.92, 0.65, 8.37], [9.41, 7.98, 0.96], [9.96, 3.26, 10.48], [3.46, 6.33, 1.59], [1.78, 3.6, 10.86], [0.89, 6.16, 10.74], [0.99, 5.46, 7.53], [4.06, 4.11, 4.45], [8.6, 8.72, 9.3]], "O": [[1.28, 8.34, 1.77], [10.69, 0.17, 8.37], [3.85, 1.45, 4.64], [0.81, 8.07, 4.34], [8.55, 4.78, 3.49], [6.33, 6.38, 4.1], [3.03, 9.24, 8.87], [6.19, 10.27, 10.64], [6.63, 7.64, 1.32], [9.48, 0.64, 6.04], [2.11, 8.16, 6.61], [8.32, 3.45, 8.02], [7.05, 6.18, 6.91], [3.45, 7.25, 4.07], [10.43, 3.25, 2.48], [6.31, 2.35, 2.64], [3.1, 3.22, 7.7], [2.48, 10.09, 4.04], [0.56, 0.82, 0.58], [3.26, 6.69, 9.37], [3.71, 3.18, 1.77], [2.22, 1.3, 2.42], [9.03, 5.41, 0.61], [9.73, 5.77, 5.83], [4.67, 1.4, 0.09], [8.19, 9.89, 2.33], [9.28, 5.89, 8.78], [2.46, 0.89, 9.52], [5.58, 8.61, 8.26], [0.1, 2.73, 8.02], [4.34, 8.41, 10.92], [4.33, 4.62, 10.71], [7.5, 9.17, 6.67], [3.92, 5.94, 6.85], [1.34, 5.71, 4.86], [6.03, 5.13, 1.75], [9.65, 3.23, 5.73], [10.62, 6.17, 2.68], [10.69, 10.46, 2.99], [7.62, 0.67, 7.97], [8.57, 7.57, 3.76], [2.78, 10.27, 0.6], [6.48, 0.85, 5.5], [6.53, 6.22, 9.72]], "Zr": [[1.5, 10.44, 2.21], [2.0, 5.07, 9.36], [0.31, 1.62, 6.41], [7.99, 9.47, 0.37], [10.68, 4.43, 4.04], [8.08, 6.32, 2.16], [2.55, 1.73, 0.39], [10.02, 8.57, 2.81], [2.53, 4.57, 6.17], [8.36, 4.31, 10.02]]}}, "density": {"method": "The volume that VASP's r²SCAN+rVV10 gave after the learned potential's quench.", "known_error": "It was 4% from the measured density (root mean square) in 45 oxide glasses and dense films.", "g_per_cm3": 7.7}, "thermal_conductivity": {"method": "Calculated by the harmonic theory of Allen and Feldman, in r²SCAN+rVV10 without spin, by our plane-wave PAW DFT code. That relaxed the cell's atoms again at its volume, to 0.003 eV/Å, and found its force constants by perturbation theory, at 500 eV and Γ. They were interpolated to 4×4×4 wavevectors, with the long-ranged forces of the Born charges. A mode's diffusivity sums its couplings to the others by the heat flux, and we gave that sum's delta function a Gaussian's standard deviation of 1.1 meV, which is four spacings of the lower half of the modes. The modes have Bose–Einstein statistics, and the structure is frozen at every temperature. Anharmonicity, the long free paths of sound waves, any electrons' heat and a film's interfaces are left out.", "known_error": "It usually reads low, and it failed its check on films. For about 55 bulk oxide glasses at room temperature, it gave a median 0.8 of the measured value, and 0.65 to 1.1 for eight in ten. About a quarter of those were measured as diffusivities, which we multiplied by our own heat capacities. For 19 oxide and nitride films the median was 0.8 too, but that range was 0.5 to 1.6, and it predicted the changes between one laboratory's films no better than assuming none. In–Zn and In–Ga–Zn oxides read 0.45 to 0.75, and no oxide of Hf or Zr could be checked. Other temperatures are nearly unchecked, and the cold values can be much lower still, as Si₃N₄'s was at 100 K.", "at_300_k_w_per_m_k": 0.783, "along_x_y_and_z_at_300_k_w_per_m_k": [0.8, 0.809, 0.74], "by_temperature_w_per_m_k": {"100 K": 0.389, "150 K": 0.534, "200 K": 0.644, "250 K": 0.725, "300 K": 0.783, "400 K": 0.857, "500 K": 0.899, "600 K": 0.924}}, "dielectric_response": {"method": "Perturbation theory in r²SCAN+rVV10 by our DFT code, on a shifted 2×2×2 mesh, with the ions' part from the harmonic modes at Γ. One soft mode can dominate that part in a cell.", "known_error": "These weren't themselves checked against measurements. In 356 oxide cells both constants were a median 2% above those of a method in VASP, whose static constant erred by about 25% against measured oxides. That one was 1.6 to 1.8 times too high for five of nine films with much La or Zr, and only 0.4 to 0.6 of the four highest measured constants, those of Nb₂O₅, SrTa₂O₆, LaLuO₃ and a bismuth borate.", "electronic_dielectric_constant": 4.98, "static_dielectric_constant": 23.5, "mean_born_charges_e": {"Al": 2.86, "Ba": 2.88, "Hf": 4.82, "N": -3.15, "O": -2.58, "Zr": 4.89}}, "run_times": ["r²SCAN+rVV10 relaxation, perturbation theory with a field and Allen–Feldman sums in our DFT code (100 atoms): 733 s on 16 vCPUs (AMD EPYC)."]}